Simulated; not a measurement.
{"material": "amorphous Y₀.₉La₀.₁O₁.₅ on 4H-SiC", "family": "amorphous insulators on GaN and silicon carbide", "design": {"channel": "4H-SiC", "host": "Y", "guest": "La", "share": 0.1, "nitrogen": 0}, "what": "one cell of amorphous Y₀.₉La₀.₁O₁.₅", "formula": "La4Y36O60", "method": "Quenched from the melt with the learned potential PET-MAD, which also gave the vibrations, and relaxed with its cell in r²SCAN (our DFT code). The gap with vibrations is from one snapshot, so its difference from the gap at rest is noisy. A gap is at Γ. It passes over one filled level for every 20 anions, and up to as many empty ones that are spread over fewer than ten atoms. The optical permittivity is from r²SCAN in VASP.", "check_against_measurements": {"summary": "Barriers for holes were compared with 18 photoemission values from three groups, mostly of simple oxides on GaN. A change of insulator within one group's values was 0.63 eV off, against 1.03 eV for predicting no change, but among the metal oxides alone it was hardly better than predicting no change. Barriers for electrons failed the same check (1.6 eV off, no better than no change), and oxynitrides, the interface's own dipole and the other properties are unchecked.", "properties": {"barrier for holes": {"bar": "missed, with an error in a change of 0.63 eV, where 0.5 was allowed and predicting no change gives 1.03", "least_change_taken_as_resolved": "0.65 eV"}}, "failed": {"barrier for electrons": "an error in a change of 1.63 eV, against a bar of 0.50 and 1.60 for predicting no change"}}, "known_limit": "Against 12 measured cases on GaN and SiC, ten of this method's conduction edges were within about 0.8 eV, as often high as low. MgO's was about 3 eV too low, and that of an oxide of Al and Ti 1.5 eV too high. So a change in the barrier for electrons between insulators was no better than predicting none.", "caveats": ["By our own rule, a cell is partly crystallised if its cations' strongest Bragg peak is over half a perfect crystal's. Glassy ones have 0.15 to 0.4 of it, and some lie between.", "The hybrid's gaps of these glasses can miss those of real films by about 2 eV either way. Silica's is 9.9 eV against a measured 8.9 (Afanas'ev and Stesmans, 2000), and MgO's barriers on GaN are 2.3 eV for holes and 0.1 for electrons, against a measured 1.2 and 2.8 (Supardan and colleagues, 2019)."], "quench_ps": 13.8, "partly_crystallised": false, "density_g_cm3": 5.052, "optical_permittivity_zz": 3.727, "gap_ev": {"r2scan": 3.902, "hse06": 4.894, "dielectric_dependent_pbe0": 5.786, "dielectric_dependent_pbe0_with_vibrations": 5.558}, "cations": {"La": {"anions_around": 6.75, "median_bond_angstrom": 2.488}, "Y": {"anions_around": 5.972, "median_bond_angstrom": 2.275}}, "largest_force_left_ev_angstrom": 0.043, "structure_from_learned_potential": {"lattice_angstrom": [[11.631, 0.0, 0.0], [0.0, 11.631, 0.0], [0.0, 0.0, 11.631]], "sites_fractional": [["O", 0.261, 0.9984, 0.3299], ["Y", 0.388, 0.5184, 0.8744], ["O", 0.9584, 0.6728, 0.394], ["O", 0.8888, 0.7803, 0.9556], ["Y", 0.8124, 0.6276, 0.0409], ["Y", 0.056, 0.6016, 0.2484], ["O", 0.4926, 0.7407, 0.2598], ["Y", 0.6799, 0.2557, 0.614], ["O", 0.7815, 0.4439, 0.9827], ["O", 0.4285, 0.7213, 0.5094], ["Y", 0.3376, 0.3965, 0.1831], ["O", 0.1376, 0.8841, 0.874], ["Y", 0.7704, 0.7672, 0.6096], ["O", 0.6471, 0.6262, 0.9467], ["O", 0.0624, 0.2744, 0.8993], ["Y", 0.6854, 0.4799, 0.8177], ["Y", 0.8804, 0.5235, 0.4937], ["Y", 0.9443, 0.2654, 0.6427], ["O", 0.6806, 0.2237, 0.0084], ["Y", 0.6407, 0.0275, 0.3774], ["O", 0.3269, 0.2679, 0.3435], ["O", 0.9832, 0.773, 0.178], ["Y", 0.732, 0.0195, 0.7952], ["La", 0.3116, 0.9302, 0.9524], ["O", 0.6683, 0.917, 0.9594], ["O", 0.6733, 0.6384, 0.7145], ["O", 0.4293, 0.6493, 0.7493], ["O", 0.8923, 0.0593, 0.8944], ["O", 0.1143, 0.5962, 0.8521], ["Y", 0.8943, 0.0315, 0.4877], ["Y", 0.3061, 0.5945, 0.4347], ["O", 0.7257, 0.6986, 0.1939], ["Y", 0.618, 0.3956, 0.0869], ["O", 0.5495, 0.1577, 0.51], ["O", 0.5282, 0.3979, 0.9029], ["O", 0.8026, 0.3332, 0.7634], ["O", 0.1818, 0.3218, 0.1161], ["O", 0.8107, 0.3458, 0.5127], ["O", 0.0224, 0.1834, 0.4663], ["Y", 0.1259, 0.8996, 0.2267], ["Y", 0.1227, 0.4454, 0.9763], ["Y", 0.0695, 0.7338, 0.9718], ["La", 0.8452, 0.296, 0.2904], ["O", 0.3788, 0.9497, 0.5405], ["O", 0.2203, 0.5084, 0.2896], ["O", 0.9787, 0.4471, 0.3362], ["Y", 0.421, 0.3229, 0.5067], ["O", 0.3208, 0.1915, 0.615], ["Y", 0.0891, 0.1685, 0.065], ["Y", 0.2237, 0.2313, 0.7776], ["O", 0.4575, 0.2593, 0.1121], ["O", 0.8183, 0.118, 0.6425], ["O", 0.4527, 0.787, 0.0152], ["O", 0.0313, 0.4179, 0.5826], ["O", 0.159, 0.9052, 0.6276], ["O", 0.253, 0.4134, 0.8041], ["O", 0.7509, 0.8948, 0.4534], ["Y", 0.8583, 0.944, 0.0489], ["Y", 0.8506, 0.2676, 0.9453], ["O", 0.3578, 0.1262, 0.8508], ["O", 0.7472, 0.9386, 0.2089], ["O", 0.5585, 0.403, 0.6431], ["La", 0.1333, 0.3472, 0.4095], ["O", 0.4857, 0.5166, 0.1627], ["O", 0.9327, 0.649, 0.6238], ["Y", 0.5979, 0.8474, 0.1339], ["O", 0.2892, 0.5299, 0.0332], ["Y", 0.6044, 0.5832, 0.3034], ["Y", 0.0252, 0.9756, 0.7636], ["O", 0.4745, 0.4954, 0.4248], ["Y", 0.1414, 0.5281, 0.6809], ["O", 0.2534, 0.0633, 0.0925], ["O", 0.0858, 0.1368, 0.6921], ["O", 0.0139, 0.009, 0.1276], ["Y", 0.0441, 0.777, 0.5366], ["O", 0.7804, 0.1335, 0.3777], ["O", 0.0052, 0.5627, 0.0698], ["Y", 0.8456, 0.8022, 0.3066], ["O", 0.5972, 0.1455, 0.7665], ["Y", 0.327, 0.7982, 0.6532], ["O", 0.1979, 0.6701, 0.5765], ["O", 0.6564, 0.8795, 0.7075], ["O", 0.2142, 0.7933, 0.0834], ["O", 0.2658, 0.4365, 0.5381], ["O", 0.9164, 0.8937, 0.6363], ["Y", 0.3911, 0.8593, 0.3723], ["Y", 0.4529, 0.0597, 0.6747], ["Y", 0.5461, 0.5855, 0.5869], ["Y", 0.3552, 0.6796, 0.1398], ["O", 0.4991, 0.9843, 0.2539], ["La", 0.196, 0.0597, 0.5113], ["O", 0.9276, 0.2494, 0.1164], ["O", 0.0143, 0.9131, 0.3967], ["O", 0.7061, 0.432, 0.2453], ["O", 0.2472, 0.7447, 0.3153], ["Y", 0.3676, 0.1204, 0.2235], ["Y", 0.5138, 0.2104, 0.9289], ["O", 0.7051, 0.6272, 0.4717], ["Y", 0.5734, 0.7723, 0.845], ["O", 0.4209, 0.8986, 0.7818]]}, "structure_after_r2scan": {"lattice_angstrom": [[11.601, 0.396, 0.584], [0.396, 11.575, 0.198], [0.584, 0.198, 11.589]], "sites_fractional": [["O", 0.2605, 0.9995, 0.3165], ["Y", 0.403, 0.4834, 0.8217], ["O", 0.9479, 0.6915, 0.4082], ["O", 0.9053, 0.8181, 0.967], ["Y", 0.832, 0.6328, 0.0144], ["Y", 0.0634, 0.6208, 0.2584], ["O", 0.4739, 0.7306, 0.2494], ["Y", 0.6596, 0.2613, 0.628], ["O", 0.7942, 0.4419, 0.9823], ["O", 0.4258, 0.7177, 0.512], ["Y", 0.335, 0.393, 0.1703], ["O", 0.1693, 0.8492, 0.8514], ["Y", 0.7897, 0.776, 0.6289], ["O", 0.7014, 0.6634, 0.8955], ["O", 0.0691, 0.2757, 0.9258], ["Y", 0.711, 0.4901, 0.818], ["Y", 0.8704, 0.5327, 0.5079], ["Y", 0.9313, 0.2588, 0.6314], ["O", 0.6837, 0.2024, 0.9781], ["Y", 0.6435, 0.0292, 0.3794], ["O", 0.3299, 0.2709, 0.3406], ["O", 0.9699, 0.8096, 0.1979], ["Y", 0.7259, 0.0342, 0.8182], ["La", 0.3005, 0.9338, 0.9586], ["O", 0.5846, 0.9752, 0.9698], ["O", 0.7178, 0.5957, 0.6512], ["O", 0.4571, 0.6495, 0.7488], ["O", 0.8912, 0.0572, 0.8977], ["O", 0.0513, 0.5939, 0.8712], ["Y", 0.8859, 0.0304, 0.4917], ["Y", 0.3077, 0.5964, 0.4414], ["O", 0.7176, 0.6951, 0.1651], ["Y", 0.6205, 0.366, 0.0722], ["O", 0.5519, 0.166, 0.5148], ["O", 0.5529, 0.4216, 0.9013], ["O", 0.8054, 0.3247, 0.7694], ["O", 0.1627, 0.3313, 0.147], ["O", 0.7941, 0.3541, 0.5137], ["O", 0.0149, 0.1918, 0.458], ["Y", 0.1283, 0.8933, 0.2463], ["Y", 0.1239, 0.4528, 0.9814], ["Y", 0.0755, 0.742, 0.9864], ["La", 0.8527, 0.3017, 0.302], ["O", 0.3822, 0.9537, 0.5379], ["O", 0.2373, 0.5294, 0.2821], ["O", 0.9778, 0.4639, 0.3426], ["Y", 0.415, 0.3248, 0.4997], ["O", 0.3077, 0.1937, 0.6042], ["Y", 0.1123, 0.1734, 0.0778], ["Y", 0.2039, 0.2374, 0.7681], ["O", 0.469, 0.2541, 0.1148], ["O", 0.8007, 0.121, 0.6455], ["O", 0.4514, 0.7871, 0.013], ["O", 0.0177, 0.4155, 0.5897], ["O", 0.1595, 0.9057, 0.6223], ["O", 0.2297, 0.4193, 0.7992], ["O", 0.7517, 0.8943, 0.4649], ["Y", 0.8948, 0.9719, 0.0842], ["Y", 0.8644, 0.2507, 0.9438], ["O", 0.3355, 0.1284, 0.8411], ["O", 0.7374, 0.9333, 0.2118], ["O", 0.5118, 0.4072, 0.6495], ["La", 0.1334, 0.3569, 0.4072], ["O", 0.4881, 0.5015, 0.1522], ["O", 0.9518, 0.6508, 0.632], ["Y", 0.5908, 0.856, 0.1304], ["O", 0.299, 0.5132, 0.0076], ["Y", 0.6044, 0.5662, 0.2777], ["Y", 0.0276, 0.9576, 0.7736], ["O", 0.4819, 0.4946, 0.4222], ["Y", 0.1008, 0.5379, 0.6925], ["O", 0.3124, 0.0928, 0.0747], ["O", 0.0715, 0.1333, 0.7007], ["O", 0.0907, 0.9849, 0.0741], ["Y", 0.0638, 0.7813, 0.5275], ["O", 0.7856, 0.129, 0.3681], ["O", 0.0084, 0.581, 0.095], ["Y", 0.8065, 0.7742, 0.3118], ["O", 0.5756, 0.1457, 0.768], ["Y", 0.3183, 0.8001, 0.667], ["O", 0.2039, 0.6664, 0.6049], ["O", 0.6733, 0.8823, 0.7368], ["O", 0.2056, 0.7591, 0.1142], ["O", 0.2531, 0.4376, 0.5276], ["O", 0.9235, 0.897, 0.643], ["Y", 0.3858, 0.8545, 0.3778], ["Y", 0.4431, 0.0651, 0.6714], ["Y", 0.5581, 0.5835, 0.5661], ["Y", 0.368, 0.6566, 0.1204], ["O", 0.5055, 0.976, 0.272], ["La", 0.1882, 0.0639, 0.5089], ["O", 0.9226, 0.1803, 0.1211], ["O", 0.0391, 0.9418, 0.4138], ["O", 0.701, 0.4007, 0.2319], ["O", 0.2118, 0.7586, 0.369], ["Y", 0.3815, 0.1191, 0.2333], ["Y", 0.498, 0.1517, 0.9526], ["O", 0.7056, 0.6284, 0.4175], ["Y", 0.5543, 0.7785, 0.8436], ["O", 0.4137, 0.9008, 0.7793]]}, "run_times": ["r²SCAN and HSE06 on the channel's crystal in our DFT code (8 atoms): 8 s on 16 vCPUs (Intel Xeon).", "melt, quench and vibrations of the glass with PET-MAD, 6 runs (100 atoms): 885 to 1,551 s each on 4 vCPUs (AMD EPYC, Intel Xeon).", "r²SCAN relaxation of the glass in our DFT code, 6 runs (100 atoms): 104 to 495 s each on 16 vCPUs (AMD EPYC, Intel Xeon).", "levels of the glass in our DFT code, once with HSE06 and twice with dielectric-dependent PBE0, 6 runs (100 atoms): 211 to 516 s each on 16 vCPUs (AMD EPYC, Intel Xeon).", "melt and quench of the insulator on the channel with PET-MAD, 10 runs (270 atoms): 835 to 1,070 s each on 16 vCPUs (AMD EPYC, Intel Xeon).", "r²SCAN relaxation of the stack in our DFT code, 10 runs (366 atoms): 202 to 827 s each on 16 vCPUs (Intel Xeon)."]}